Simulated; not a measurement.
{"formula": "NiMn2N2", "space_group": "I4/mmm", "property": "orbital make-up of the electronic states", "method": {"name": "r²SCAN, with Löwdin's projections of the states", "program": "our DFT code", "known_error": "In our tests on 61 crystals, our DFT code and VASP agreed within 0.05 eV on a centre and 1 point on a share nine times in ten, but another choice of orbitals often changes a share by 10 to 60% of itself, and typically moves a centre by 0.1 eV, or by 0.3 for an early metal's d and 0.7 for a metal's p."}, "notes": ["Our DFT code projects the states on free atoms' orbitals, made orthogonal by Löwdin's method, and our own script averages over energy, so counts and shares are approximate.", "A shell's centre is the mean energy of the middle 80% of its filled states, over all its element's atoms, and its marks are the means around their 10% and 90% points. Its count includes its share of the bonds, so a formally empty shell has one too.", "What a shell has below the lowest energy that is counted, as in the 2s bands of N, O and F, is left out, so its count can be short.", "Energies are from the Fermi level, and states are counted down to −12 eV. A shell may have gaps between its marks, so its centre is a mean and needn't be a level. Weight in a distant band can pull a mark far out, and the centre too.", "Densities of states are of both spins, and are converged to about 5%, except beside narrow peaks and in dips. Those at the Fermi level are averaged over about 0.1 eV, so beside a steep edge they take in its tail.", "The rest of the states lies in shells that aren't named, such as most elements' outer s, or in no orbital, as between the atoms. Most metals' empty p shells aren't projected on, so their neighbours' counts and shares take in part of that weight.", "The remaining notes are on the crystal's structure and ground state.", "r²SCAN can give a metal moments that are too large, or that the real one lacks, and can choose the wrong order.", "r²SCAN's large moments on Mn made several metals' volumes over 5% too large in our tests."], "caution": "The crystal's structure or ground state is in some doubt; see the notes after the results.", "structure": {"cell": {"a": 2.874, "c": 11.785}, "sites": [["Ni", "2a", 0, 0, 0], ["Mn", "4e", 0, 0, 0.3475], ["N", "4e", 0, 0, 0.1587]], "relaxed_in": "r²SCAN", "starting_structure": "a calculated one from the Materials Project"}, "values": {"filled_shells": {"Ni 3d": {"electrons_per_atom": 8.8, "centre_eV": -1.8, "lower_mark_eV": -4.3, "upper_mark_eV": -0.7}, "Mn 3d": {"electrons_per_atom": 5.3, "centre_eV": -3.4, "lower_mark_eV": -6.3, "upper_mark_eV": -1.1}, "N 2p": {"electrons_per_atom": 4.4, "centre_eV": -5.21, "lower_mark_eV": -7.4, "upper_mark_eV": -1.6}}, "states_at_the_fermi_level_per_eV_per_atom": 0.23, "mean_states_per_eV_per_atom_in_ranges_from_the_fermi_level": {"−1.5 to 0 eV": 0.94, "−0.3 to 0 eV": 0.36, "0 to 0.3 eV": 0.12, "0 to 1.5 eV": 0.38}, "shares_at_the_fermi_level_percent": {"Ni 3d": 49, "Mn 3d": 29, "N 2p": 15, "the rest": 7}, "states_at_the_fermi_level_per_eV_per_atom_of_its_element": {"Ni 3d": 0.55, "Mn 3d": 0.16, "N 2p": 0.086}}, "ground_state": {"method": "r²SCAN", "program": "our DFT code", "energy_above_hull_meV_per_atom": 0, "magnetic_order": "ferrimagnetic"}, "notes_on_the_results": {"notes": ["Within 1.5 eV of the Fermi level the density of states, per eV and atom and averaged over about 0.1 eV, is highest (1.56) at −1.20 eV. It stays above half of that from −1.98 to −0.78 eV, which reaches beyond those 1.5 eV. Within 1.5 eV of the Fermi level it is lowest (0.066) at +0.25 eV.", "The remaining notes are on the crystal's structure and ground state.", "The crystal's relaxation began in space group Pmmn with 10 atoms in the primitive cell, and ended within 0.03 Å of the higher symmetry of space group I4/mmm.", "In its magnetic order, a distortion strains the crystal by up to 0.4%, which is averaged out in the structure that is given."]}, "run_times": {"this_property": ["Our DFT code, r²SCAN single point with density of states (20 atoms, 243 k-points, 1,536-point k-mesh for the density of states, spin-polarised): 1.8 min on 16 vCPUs (AMD EPYC)."]}}